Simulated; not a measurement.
{"formula": "YCu2S3", "space_group": "C2/m", "property": "plasma frequency and Fermi velocity", "method": {"name": "r²SCAN", "program": "The DFT code and BoltzTraP2 26.3.1", "known_error": "In our tests on 28 metals, its plasma frequencies missed the measured ones by 13% in the median and were mostly too high, most of all in the magnets Fe and FeSn, at 1.7 and 2.6 times the measured."}, "notes": ["BoltzTraP2 interpolated the bands from 1938 irreducible k-points. The sums over the Fermi surface are at 300 K, without spin–orbit coupling. The plasma frequency is Drude's, unscreened. All electrons are taken to have one mean free path λ, which isn't calculated. Correlations that make electrons heavier are left out."], "values": {"plasma_frequency_eV": 2.11, "rms_fermi_velocity_1e5_m_per_s": 2.48, "resistivity_times_mean_free_path_1e-16_ohm_m2": 30.1, "lowest_plasma_frequency_eV": 1.59, "highest_plasma_frequency_eV": 2.43, "resistivity_times_mean_free_path_along_best_axis_1e-16_ohm_m2": 25.2, "resistivity_times_mean_free_path_along_worst_axis_1e-16_ohm_m2": 43.8}, "structure": {"cell": {"a": 21.013, "b": 3.973, "c": 5.657, "beta": 104.77}, "sites": [["Y", "4i", 0.1432, 0, 0.3891], ["Cu", "4i", 0.213, 0, 0.9049], ["Cu", "4i", 0.4467, 0, 0.2814], ["S", "4i", 0.1033, 0, 0.8636], ["S", "4i", 0.2702, 0, 0.3051], ["S", "4i", 0.4434, 0, 0.6883]], "relaxed_in": "r²SCAN", "starting_structure": "a calculated one from the Alexandria database"}, "ground_state": {"method": "r²SCAN", "program": "dft", "energy_above_hull_meV_per_atom": 100, "magnetic_order": "none"}, "notes_on_the_results": {"notes": ["The plasma frequency is 2.43 eV at 12° from c, 2.21 along b and 1.59 at 12° from the normal to the bc plane, with a root mean square of 2.11. On their own k-mesh, these sums have 0.52 states per eV and atom at the Fermi level.", "The resistivity times λ is 25.2 × 10⁻¹⁶ Ω m² at 14° from c, 26.9 along b and 43.8 at 14° from the normal to the bc plane, with a harmonic mean of 30.1."]}, "run_times": {"this_property": ["r²SCAN single point with band energies, 8 runs (12 atoms, 192 k-points): from 11 s (bands at 264 k-points) to 79 s (bands at 969 k-points) on 16 vCPUs, summing to 4.5 min.", "BoltzTraP2, band interpolation and Boltzmann transport, 4 runs (12 atoms, 7 bands): from 2 s (95 irreducible k-points) to 15 s (1,938 irreducible k-points) on 4 vCPUs (AMD EPYC), summing to 24 s.", "Together these used 74 vCPU-minutes."]}}